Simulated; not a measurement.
{"formula": "Tl5PS4Cl2", "space_group": "Amm2", "property": "orbital make-up of the electronic states", "method": {"name": "r²SCAN+rVV10, with Löwdin's projections of the states", "program": "our DFT code", "known_error": "In our tests on 61 crystals, our DFT code and VASP agreed within 0.05 eV on a centre and 1 point on a share nine times in ten, but another choice of orbitals often changes a share by 10 to 60% of itself, and typically moves a centre by 0.1 eV, or by 0.3 for an early metal's d and 0.7 for a metal's p."}, "notes": ["Our DFT code projects the states on free atoms' orbitals, made orthogonal by Löwdin's method, and our own script averages over energy, so counts and shares are approximate.", "A shell's centre is the mean energy of the middle 80% of its filled states, over all its element's atoms, and its marks are the means around their 10% and 90% points. Its count includes its share of the bonds, so a formally empty shell has one too.", "Energies are from the valence-band top, and states are counted down to −17 eV. A shell may have gaps between its marks, so its centre is a mean and needn't be a level. Weight in a distant band can pull a mark far out, and the centre too.", "The shares of the highest filled and the lowest empty state are means over any states that are degenerate with them. Those within 0.3 eV can differ, since a flatter band nearby can outweigh that state.", "The rest of the states lies in shells that aren't named, such as most elements' outer s, or in no orbital, as between the atoms.", "These states are calculated without spin–orbit coupling, which would split Tl 6p.", "The remaining notes are on the crystal's structure and ground state.", "Without spin–orbit coupling, the gap in r²SCAN+rVV10 of a halide of Tl or Pb is typically about 10% too narrow.", "With spin–orbit coupling a gap in r²SCAN+rVV10 is usually too narrow, so it needn't be nearer the real one than the gap without."], "caution": "The crystal's structure or ground state is in some doubt; see the notes after the results.", "values": {"filled_shells": {"Tl 6s": {"electrons_per_atom": 1.9, "centre_eV": -4.16, "lower_mark_eV": -5.8, "upper_mark_eV": -0.9}, "Tl 6p": {"electrons_per_atom": 0.9, "centre_eV": null, "lower_mark_eV": null, "upper_mark_eV": -1.1}, "P 3p": {"electrons_per_atom": 2.8, "centre_eV": null, "lower_mark_eV": null, "upper_mark_eV": -4.1}, "S 3p": {"electrons_per_atom": 4.5, "centre_eV": -2.42, "lower_mark_eV": null, "upper_mark_eV": -0.6}, "Cl 3p": {"electrons_per_atom": 5.4, "centre_eV": -2.54, "lower_mark_eV": -4.5, "upper_mark_eV": -1.2}}, "shares_within_0.3_eV_of_the_valence_band_top_percent": {"S 3p": 61, "Tl 6s": 22, "Cl 3p": 13, "Tl 6p": 3, "the rest": 1}, "shares_within_0.3_eV_of_the_conduction_band_bottom_percent": {"Tl 6p": 63, "S 3p": 13, "Tl 6s": 6, "P 3p": 2, "Cl 3p": 1, "the rest": 15}, "shares_of_the_highest_filled_state_percent": {"S 3p": 43, "Tl 6s": 34, "Cl 3p": 21, "Tl 6p": 1, "the rest": 2}, "shares_of_the_lowest_empty_state_percent": {"Tl 6p": 69, "S 3p": 9, "Tl 6s": 4, "P 3p": 4, "Cl 3p": 1, "the rest": 14}}, "structure": {"cell": {"a": 9.328, "b": 9.529, "c": 7.676}, "sites": [["Tl", "2a", 0, 0, 0], ["Tl", "8f", 0.2597, 0.1831, 0.4262], ["P", "2b", 0.5, 0, -0.0203], ["S", "4c", 0.3183, 0, 0.8293], ["S", "4e", 0.5, 0.1771, 0.1324], ["Cl", "4d", 0, 0.2947, 0.1943]], "relaxed_in": "r²SCAN+rVV10", "starting_structure": "a calculated one from the Alexandria database"}, "ground_state": {"method": "r²SCAN+rVV10", "program": "our DFT code", "energy_above_hull_meV_per_atom": 44, "magnetic_order": "none"}, "notes_on_the_results": {"notes": ["Part of Tl 6p lies far down, among the s bands, which pull its lower mark down to −13.9 eV, and can pull its centre too, which comes out at −4.35 eV, so neither is given as a value.", "Part of P 3p lies far down, among the s bands, which pull its lower mark down to −12.9 eV, and can pull its centre too, which comes out at −7.65 eV, so neither is given as a value.", "Part of S 3p lies far down, among the s bands, which pull its lower mark down to −6.0 eV, so that isn't given as a value.", "The remaining notes are on the crystal's structure and ground state.", "The crystal's relaxation moved far from the starting structure."]}, "run_times": {"this_property": ["Our DFT code, r²SCAN+rVV10 single point with density of states (12 atoms, 75 k-points, 600-point k-mesh for the density of states): 52 s on 16 vCPUs (Intel Xeon)."]}}